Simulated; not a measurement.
{"formula": "Fr2KAs", "space_group": "P6_3/mmc", "property": "relaxed structure and formation energy", "method": {"name": "r²SCAN+rVV10", "program": "dft", "known_error": "On compounds with a large volume per atom in our tests, it missed measured formation enthalpies by 0.06 eV per atom and volumes by 1.7% on average."}, "notes": ["A learned potential took the relaxation's first steps, and DFT finished it. No distortion of lower symmetry was looked for, except any that an order of spins or orbitals brings, so the crystal may be unstable against one.", "The values with spin–orbit coupling rest on a further run, with no atom moved. All the others leave it out.", "The hull is built from a list of measured and predicted phases of these elements, in the same method. Most of those were relaxed by a learned potential and then loosely by DFT, which in a few left the potential's cell as it was.", "Rough estimates, from structures that learned potentials relaxed, put some other structures of this formula higher, and DFT didn't calculate them.", "Nearly all the compounds of Fr from which the hull is built are copies of like elements' compounds, so a missing competing phase is likelier than usual.", "Francium has no stable isotope, so this crystal is radioactive."], "caution": "Some of these results are doubtful; see the notes after them.", "values": {"formation_energy_eV_per_atom": -0.421, "energy_above_hull_meV_per_atom": 0, "band_gap_eV": 0.07, "gap_is_direct": false, "least_direct_gap_eV": 0.27, "density_g_per_cm3": 5.13, "volume_Å3_per_atom": 45.31, "magnetic_order": "none", "formation_energy_with_spin_orbit_eV_per_atom": -0.43, "band_gap_with_spin_orbit_eV": 0.08, "least_direct_gap_with_spin_orbit_eV": 0.19, "dimensions_of_bonding": 3, "is_polar": false, "nearest_neighbours_Å": {"K–As": 3.41, "Fr–Fr": 3.92}, "neighbours": {"Fr": "4 Fr (1 at 3.92 and 3 at 4.00 Å), 3 K at 3.93 Å and 4 As (3 at 3.93 and 1 at 4.05 Å) [FrAs₄ tetrahedron, angles 97 to 120°]", "K": "3 As at 3.41 Å and 6 Fr at 3.93 Å [KAs₃ trigonal plane]", "As": "3 K at 3.41 Å and 8 Fr (6 at 3.93 and 2 at 4.05 Å)"}, "lowest_mixture_of_other_formulas": [{"formula": "Fr3As", "space_group": "P6_3cm", "share_of_atoms": 0.667, "formation_energy_eV_per_atom": -0.389, "structure_is_by_analogy": true}, {"formula": "K3As", "space_group": "P6_3/mmc", "share_of_atoms": 0.333, "formation_energy_eV_per_atom": -0.468, "structure_is_from": "the Materials Project"}], "energy_above_that_mixture_meV_per_atom": -5}, "structure": {"cell": {"a": 5.903, "c": 12.011}, "sites": [["Fr", "4f", "1/3", "2/3", 0.5868], ["K", "2b", 0, 0, 0.25], ["As", "2c", "1/3", "2/3", 0.25]], "relaxed_in": "r²SCAN+rVV10", "before_relaxation": {"source": "a guess, made by putting other elements into another crystal's structure, with its cell estimated from like compounds, by learned potentials and a fit to DFT's volumes", "space_group": "P6_3/mmc", "cell": {"a": 6.053, "c": 11.792}, "sites": [["Fr", "4f", "1/3", "2/3", 0.5843], ["K", "2b", 0, 0, 0.25], ["As", "2c", "1/3", "2/3", 0.25]]}}, "notes_on_the_results": {"notes": ["With a gap as narrow as this crystal's, r²SCAN+rVV10 can put the wrong valley lowest, as it does in Ge.", "The formation energy is relative to bcc Fr (a calculated form, as the solid has never been made), bcc K and grey As.", "The relaxed crystal is itself among the listed phases, one built by analogy with a form of Cs₂KAs.", "No moments survive from a start with parallel spins.", "The band gap is indirect, from M to Γ. The least direct gap lies at Γ.", "Spin–orbit coupling changes the gap by at most a third, and on average narrows the direct gaps by under a third of the least one, so the bands are taken not to be inverted by it.", "In r²SCAN+rVV10, a gap as narrow as this crystal's is often half the real one, or less."]}, "run_times": {"relaxation_and_ground_state": ["The learned potential PET-MAD, first guess at the structure, which DFT may not use (8 atoms): 10 s on 4 vCPUs (AMD EPYC).", "r²SCAN+rVV10 single point, 4 runs (8 atoms): from 21 s (108 k-points, light settings) to 56 s (32 k-points, spin-polarised) on 4 vCPUs (Intel Xeon), summing to 2.5 min.", "r²SCAN+rVV10 relaxation, 2 runs (8 atoms): 27 s (324 k-points, 2 steps) and 57 s (196 k-points, 6 steps) on 16 vCPUs (Intel Xeon).", "r²SCAN+rVV10 single point with band energies (8 atoms, 196 k-points, bands at 85 k-points): 22 s on 16 vCPUs (Intel Xeon).", "r²SCAN+rVV10 single point with band energies (8 atoms, 196 k-points, bands at 18 k-points): 46 s on 4 vCPUs (Intel Xeon).", "r²SCAN+rVV10+SOC single point with band energies, 2 runs (8 atoms, 108 k-points): 40 s (bands at 9 k-points) and 2.1 min (with a search for the band edges over many further k-points) on 16 vCPUs (AMD EPYC).", "Together these used 86 vCPU-minutes."]}}